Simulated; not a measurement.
{"formula": "Ba2Ni2Ir", "space_group": "R-3m", "property": "Mössbauer parameters", "of": {"nucleus": "193Ir"}, "method": {"name": "r²SCAN+rVV10", "program": "dft", "known_error": "These runs use's own PAW data, which differ from the ground state's."}, "notes": ["Spin–orbit coupling is left out, which can move the gradients at and beside Ir. In our tests it moved some heavy elements' by next to nothing, and Bi's in Bi₂Se₃ by over half."], "structure": {"cell": {"a": 4.237, "c": 27.831}, "sites": [["Ba", "6c", 0, 0, 0.422], ["Ni", "6c", 0, 0, 0.3224], ["Ir", "3a", 0, 0, 0]], "relaxed_in": "r²SCAN+rVV10", "starting_structure": "a calculated one from the Alexandria database"}, "values": {"sites": {"Ir": {"isomer_shift_mm_per_s": 1.49, "quadrupole_splitting_mm_per_s": 2.37, "Vzz_1e21_V_per_m2": 15.4, "asymmetry": 0, "Vzz_axis": "along c"}}}, "ground_state": {"method": "r²SCAN+rVV10", "program": "dft", "energy_above_hull_meV_per_atom": 4, "magnetic_order": "none"}, "notes_on_the_results": {"notes": ["The parameters are for atoms at rest. Velocities are for the γ ray of 73 keV. The splitting has the sign of eQVzz, for the ground level's tabulated quadrupole moment Q of +751 mb (Stone, IAEA, INDC(NDS)-0833, 2021).", "By Löwdin's projections in the DFT code, Ir's d orbitals hold 8.12 electrons, and dxy + dx²−y² − (dxz + dyz)/2 − dz² is −0.42, with z along the axis of Vzz. These counts move charge from anions to cations, so they compare only between sites with like neighbours, and to about 0.03 electron. A positive imbalance makes Vzz more positive, but uneven p orbitals, which aren't counted, often outweigh it.", "The isomer shift is against Ir metal, from the density at the nucleus by a straight line that is fitted to the measured shifts of 7 sites. So few sites make the known error itself unsure, and five of them are complex ions, which we calculated in salts of our own choice."]}, "run_times": {"this_property": ["r²SCAN+rVV10 single point with electric field gradients (5 atoms, 3,267 k-points): 97 s on 4 vCPUs (Intel Xeon).", "r²SCAN+rVV10 single point with electric field gradients on a coarser k-mesh as a check (5 atoms, 1,350 k-points): 25 s on 4 vCPUs (Intel Xeon).", "r²SCAN+rVV10 single point (5 atoms, 722 k-points): 24 s on 4 vCPUs (AMD EPYC).", "Together these used 9.7 vCPU-minutes."]}}